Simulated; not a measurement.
{"film": "Al3Ti", "face": "Al₃Ti(110)", "precursor": "Ti(CH3)2Cp2", "co_reactants": ["AlCl3", "H2"], "abbreviations": {"CpH": "cyclopentadiene, C5H6", "Cp": "cyclopentadienyl, C5H5"}, "about": "A calculated cycle of thermal atomic layer deposition (ALD), in growth on one face of the film itself, so it says nothing of nucleation on another material. Its values are calculated, and use a measurement only where they say so. The precursor and the process may never have been tried, and volatility wasn't calculated. * marks an adsorbed species, (g) a gas and (s) a solid. Formulas show which atoms are joined, and no multiple bonds.", "caveat": "In rev-vdW-DF2's tests of this slab with Cl, CO and an adatom, a finer k-mesh than the energies' moved an energy of adsorption by up to 0.03 eV (1.9%), a wider cell (where the site was the same) by 0.007 eV (0.5%), and more held layers by 0.07 eV (4.5%), where the percentages are of those energies' mean size.", "series": ["Thermal ALD on Al₃Ti(110) with AlCl3 and then H2, in which the metal's precursor changes", "Thermal ALD on Al₃Ti(110) from Ti(CH3)2Cp2, in which the co-reactant changes", "Thermal ALD from Ti(CH3)2Cp2 and AlCl3 and then H2, in which the film or its face changes"], "conditions": "Ti(CH3)2Cp2 at 10 Pa for 2 s, then AlCl3 at 100 Pa for 10 s, then H2 at 100 Pa for 10 s, each followed by 5 s in vacuum. Single AlCl3 units are in equilibrium with larger molecules, which are taken to land as such units with no barrier.", "method": {"slab": "The slab was cut from the crystal at rev-vdW-DF2's lattice (a = 3.833, c = 8.610 Å), and is 8.1 Å thick, with its lowest 57% of atoms held and Al outermost. In rev-vdW-DF2 it had the lowest surface energy of 23 endings of 9 low-index faces that aren't polar, each in its smallest cell, at chemical potentials midway between those of the film's equilibria with its two neighbouring solids.", "dft": "Plane-wave PAW DFT in our DFT code. Each adsorbed fragment and each step was calculated alone on a slab about 11 to 14 Å wide. Learned potentials proposed poses and paths, and rev-vdW-DF2 gave the structures and the adsorbates' harmonic vibrations. r²SCAN+rVV10, optB88-vdW and RPBE are single points on those. optB88-vdW is close kin to rev-vdW-DF2, so their agreement shows little. RPBE has no dispersion, and can leave a molecule unbound on those structures, which acts as a false barrier to its landing, so its kinetics means little for bulky precursors.", "network": "The steps were listed by rule: the loss of each ligand, the scissions of small fragments, chosen transfers of H and of ligands, and the ways to volatile products. A step outside that list may be faster. A metal complex or silane that any of our cycles doses is taken only in the pose in which it lands, even where a step makes it on the face. Some have a form that is lower by 0.2 to about 2 eV, so such a step can be far too slow. A larger ligand breaks down only by the one or two routes that a rough search with the learned potential PET-MAD found easiest, and takes H in one order. That choice matters: for one Ru precursor, adding other cycles' carbon fragments cut the growth 7 to 600 times, and the precursor's own deposition thousands of times. The co-reactant by itself runs on all this cycle's steps, which depend on the precursor's ligands, so its own deposit, and whether growth counts as self-limited, can differ greatly between cycles on one face.", "rates": "Harmonic transition-state theory, on the adsorbates' own modes less a saddle's lowest, with those under 50 cm⁻¹ raised to that, and ideal gases with their full entropy. There's no tunnelling, and equivalent paths count once. Diffusion and a molecule's landing in its adsorbed state are assumed to have no barrier. An atom joins or leaves a solid, with no barrier, as a bare adatom. On a flat face a lone one usually lies well above the solid, so the last ligand may leave more easily at a real step or island. A metal atom can also do so with one of the face's O, as at a kink, and in a further run with one halogen. Either can give etching, which may or may not be real. Where DFT's layers of a compound film's own elements, or of Al or Zn, gather into islands, atoms also pass straight between those and the solids, which can speed etching as well as growth, though a step's values are a lone adatom's. Other atoms first have to leave theirs.", "simulation": "Our own mean-field rate equations, with 15 sites a nm² and nothing fitted to measurements, ran from the clean face for up to 100 cycles. Residues can go on building up for thousands, so even a growth that isn't marked as still changing may later fall, or stop. By-products never return, one with a metal, Si or B but no C or H leaves no faster than its vapour pressure in that functional allows (where it isn't also a reactant, and the calculated solids and 100 Pa of O2 can make it up; RPBE's is often many powers of ten above the others', and can give false etching), and the face keeps its structure. In a cycle, residues stay on top and block the face, and a solid that their chemical potentials favour is only noted. The precursor was also run by itself, on the steps that all its cycles on this face share, and once more with its metal's carbides, nitrides, oxides and phosphides free to grow and one atomic layer of the film within reach. Any carbon of its own can also become graphite, with no barrier, in a third such run, and in no other. In those three its own O, and its N except on a nitride, are crowded as its other fragments are. No other solid has a surface of its own, so the model can miss the growth of an oxide that ends a real window. The cycles ended sooner only where they repeated exactly, or were very slow to integrate. Any others are marked as still changing if their deposit varied by over 5% plus 0.005 atoms a nm² in the last 30, unless they swing. A swing's mean can depend on the time steps. The metal and each calculated compound of the film's two elements can grow, with no barrier to nucleation or to mixing, though a bare metal atom reaches a compound only through its pure solid, and one atomic layer of the earlier film can react in each cycle, or in the whole of a reactant's run by itself. Many windows rest on that depth. Bare foreign adatoms that are under 1e-20 a site name no solid, unless the face also holds islands of them, or bare carbon chains.", "crowding": "A fragment's binding weakens as in DFT's layers of it, or of one with the same two or more atoms other than H, and steeply beyond the densest, which a small cell can make too sharp for a large ligand. Any other, and NH3, is raised by the layer's spreading pressure times its van der Waals footprint, and if it's volatile by at most its binding. Any attraction in DFT's layers is left out, unless single atoms gather into islands. A gas with a calculated vapour pressure counts as volatile above 1e-4 Pa, a sharp switch that can itself start or stop the growth. Only this cycle's own layers lend their curves, so another cycle on this face may crowd the same fragment differently. A molecule that may lie on top of the layer takes almost no room, so one that evaporates slowly can pile up past a layer. A metal complex's saddle is raised as its reactants are, and any other by the mean of its two sides. There are no hydrogen bonds between unlike species, so NH3 and H2O are hindered too much. In 5678 of our rev-vdW-DF2 calculations of a fragment or a saddle in a layer of another, made after this rule was chosen, the mean rise was 0.52 eV, and 0.80 eV by this rule, whose mean error was 0.50 eV (77% of the rises' mean size). 40% of those layers were of O, CO, Cl or F, and 75% on pure metals. A full layer can jam, since a step's products need their whole size in it, which can give a false lack of growth. Growth can be very sensitive to those sizes: making one residue 7% smaller cut one cycle's a hundredfold, and giving fragments that differ only in H their own sizes, in place of one, moved some onsets by over 200 K, in several functionals alike. The model also assumes that H crowds only H, that bare metal atoms crowd only each other, that a co-reactant's own O, N, halogen, Si, B, Al or Zn species crowd only each other (but for O beside a halide or oxide precursor), and that all the rest crowd each other. In DFT's layers those groups do crowd each other. The assumption stands in for a real layer's defects and for reactions on top of it, so the groups' amounts can add up to more than a real face holds. One further run has a single group. Where a layer was calculated in two cells, and its lone fragment binds more strongly in the wider one than in the narrower, that gain is left out, as is any smaller repulsion."}, "checks_against_measurements": ["This model missed our pass mark against published processes (70% of each outcome right, and temperatures within 50 K, better than guessing their median and 75% in order). So did an earlier version, whose cases guided its changes. It ran at its own doses, on flat faces, and is fitted to no case, but wasn't built blind to any. Growth counted, self-limited or not, at any temperature that the paper tried, unless one foreign solid stayed favoured. The figures are rev-vdW-DF2's. Its new cases are too few for a pass. Of 6 processes that grew the metal, it grew it in 3, but all of those are just old cases with one more dose. In 6 that grew an oxide or a nitride, it grew no metal, but nothing else either. For 7 precursors, its temperatures of decomposition were a mean 219 K from the published ones (42% of the absolute temperature; +162 K with its sign), or 120 K (23%; +40 K) if their carbon can become graphite, against 85 K for guessing their median. Many of the published ones are only upper bounds, and one is disputed. On the old cases, which are no test of the changes, it grew the metal in 19 of the 24 that did (RPBE in 4, and rev-vdW-DF2 in 2 if every adsorbate crowds every other), and wrongly in 3 of the 11 that didn't. It was off by 78 K (16%; +58 K) in 18 lowest reported temperatures of growth, against 47 K for guessing, and by 267 K (50%; +255 K) in 8 of decomposition, or 126 K (24%; +37 K) with graphite, against 86 K. Temperatures outside 50 to 650 °C count as those ends, and without graphite 9 of the 15 precursors didn't decompose below 650 °C. Most of the processes that grew the metal burn the ligands of Ru, Rh or Ir, and none confirms the model's growth from a chloride, or of a silicide or an aluminide.", "Against the tabulated enthalpies of 26 whole reactions of 12 precursors (halides, carbonyls and RuO₄), for each molecule of precursor, the mean absolute error was 1.57 eV (47% of the mean size) in rev-vdW-DF2, 1.59 (47%) in r²SCAN+rVV10, 1.94 (57%) in optB88-vdW and 1.76 (52%) in RPBE. Every one was too far uphill in every method, so the methods' spread doesn't show this error. VASP repeated three of them in all but RPBE, and was a further 0.05 to 0.36 eV uphill (2% to 13% of the error). In rev-vdW-DF2, 93 differences between them of over 0.3 eV (5.1 on average) were 15% off, and 95% had the right sign. So rev-vdW-DF2 missed our pass mark (0.5 eV and 15%). For 3 that burn two precursors' ligands, the mean absolute error was 5.53 eV (8.9% of the mean size) in rev-vdW-DF2, 4.46 (7.1%) in r²SCAN+rVV10, 5.67 (9.1%) in optB88-vdW and 4.88 (7.8%) in RPBE. So rev-vdW-DF2 missed our pass mark (the same).", "Against 15 barriers of small molecules on Ru, Rh, Ir and NiAl, derived from measurements (three are those of functionals that match molecular beams, one of them RPBE), the mean absolute error was 0.41 eV (46% of the mean size) in rev-vdW-DF2, 0.50 (55%) in r²SCAN+rVV10, 0.35 (39%) in optB88-vdW and 0.16 (18%) in RPBE. On average rev-vdW-DF2 put the 7 from the gas 0.56 eV (77%) too low, the 5 splittings on the surface 0.29 eV (31%) too low and the 3 recombinations 0.28 eV (22%) too high. In rev-vdW-DF2, 29 differences between them of over 0.2 eV (0.87 on average) were 58% off, and 86% had the right sign. So rev-vdW-DF2 missed our pass mark (0.2 eV and 25%, with differences under 50% off and 85% right in sign). RPBE met it. Trends between faces are barely tested. No measured case had a halogen, a precursor or a large ligand, or was on Mo or a silicide.", "Against 9 binding energies of H, O and small molecules on Ru, Rh and Ir, derived from measurements, the mean absolute error was 0.33 eV (29% of the mean size) in rev-vdW-DF2, 0.49 (43%) in r²SCAN+rVV10, 0.33 (29%) in optB88-vdW and 0.29 (25%) in RPBE. In rev-vdW-DF2, all of them were too strong. RPBE's error is mostly that of NH₃ and two alkanes, which it binds too weakly or not at all. In rev-vdW-DF2, 7 differences between them of over 0.2 eV (0.61 on average) were 25% off, and 100% had the right sign. So rev-vdW-DF2 missed our pass mark (0.2 eV and 25%, with differences under 50% off and 85% right in sign). Trends between faces are barely tested. No measured case had a halogen, a precursor or a large ligand, or was on Mo or a compound."], "this_network": {"fragments": 79, "steps": {"with a saddle": 109, "with no saddle on their lowest proposed path": 1, "with an estimated top": 4, "dropped, since a fragment of theirs falls apart by itself": 1}, "layers": 13}, "how_steps_are_given": "Each functional's list is the reaction energy and the barrier (electronic, in eV), and log10 of the rate constant per second at 200, 300 and 400 °C. All are for the bare face, and count from reactants that lie apart, so crowding changes them. A rate is the constant times each reactant's coverage, and a landing's is for one site at its dose's pressure. The bonds and the prefactor are rev-vdW-DF2's, and the prefactor goes with the electronic barrier at 300 °C. The lists of fastest steps rank only scissions, chosen transfers and desorption, and not additions or most other reverse steps, which may be faster.", "cycle": {"simulation": "rev-vdW-DF2's at 400 °C", "outcome": "etching, with solid C favoured; a dose converts or removes nearly all of the main solid within reach, so the amounts may depend on that assumed depth", "route": "A closed route for one unit of film, which doesn't run at any useful rate. It's pieced together from the commonest steps in any of that simulation's cycles, with a preference for taking up a co-reactant and for ordinary by-products.", "net": {"reaction": "Ti(CH3)2Cp2(g) + 7/2 [AlCl3]2(g) + 17/2 H2(g) → Al3Ti(s) + 2 AlCp(g) + 2 Al(CH3)Cl2(g) + 17 HCl(g)", "electronic energy, and free energy at 200, 300 and 400 °C with each gas at 1 bar, in eV": {"rev-vdW-DF2": [22.75, 16.41, 15.14, 13.89], "r²SCAN+rVV10": [24.77, 18.43, 17.16, 15.91], "optB88-vdW": [24.24, 17.9, 16.63, 15.38], "RPBE": [20.15, 13.81, 12.54, 11.29]}, "agreement": "The functionals agree on the sign at 300 °C, where they differ by up to 4.62 eV, or 30% of its mean size.", "by_other_methods": {"about": "Enthalpy at 298 K, partly from measurement. The gases and the solid's free atoms are in each method, in Gaussians, with rev-vdW-DF2's vibrations. The atoms condense by their elements' measured enthalpies of sublimation (CRC Handbook, 2000), and a compound forms from its elements in rev-vdW-DF2. It has no spin–orbit coupling, whose lowering of a heavy atom would put deposition further downhill. No rate or simulation uses it. Against the tabulated enthalpies of 12 reductions of gaseous halides and oxides by H₂, the mean absolute error was 0.46 eV (20% of the mean size) in ωB97M-V, 0.55 (23%) in ωB97M(2) and 0.35 (15%) in CCSD(T). So ωB97M-V missed our pass mark (0.5 eV and 15%). On the 26 reactions by which the slabs' methods were checked, the mean absolute error was 0.72 eV (21% of the mean size) in ωB97M-V, 0.85 (25%) in ωB97M(2) and 0.32 (9.4%) in CCSD(T). On the 3 that burn ligands, the mean absolute error was 1.68 eV (2.7% of the mean size) in ωB97M-V, 1.68 (2.7%) in ωB97M(2) and 0.32 (2.1%) in CCSD(T) (on the 1 that gave a value). No scored case had Rh or Ir.", "enthalpy_at_25_°C_eV": {"CCSD(T)": 23.84, "ωB97M-V": 22.95, "ωB97M(2)": 23.19}}}, "doses": [{"dose": "Ti(CH3)2Cp2", "sum": "6 Al3Ti(s) + Ti(CH3)2Cp2(g) + 4 Cl* → 7 TiAl2(s) + 2 AlCp(g) + 2 Al(CH3)Cl2(g)", "steps": [{"step": "Ti(CH3)2Cp2(g) → Ti(CH3)2Cp2*", "rev-vdW-DF2": [-0.65, 0.0, 3.7, 3.7, 3.7], "r²SCAN+rVV10": [-0.68, 0.0, 3.7, 3.7, 3.7], "optB88-vdW": [-0.75, 0.0, 3.7, 3.7, 3.7], "RPBE": [0.19, 0.19, -3.3, -2.7, -2.2]}, {"step": "Ti(CH3)2Cp2* → Ti(CH3)Cp2* + CH3*", "rev-vdW-DF2": [-0.39, 0.26, 10.9, 11.3, 11.7], "r²SCAN+rVV10": [-0.26, 0.1, 12.6, 12.8, 12.9], "optB88-vdW": [-0.34, 0.22, 11.3, 11.7, 11.9], "RPBE": [0.06, 0.22, 11.4, 11.8, 12.0], "bonds_at_the_saddle": "Ti–C 3.38 Å", "log10_prefactor": 13.7}, {"step": "Ti(CH3)Cp2* → TiCp2* + CH3*", "note": "Its top isn't a converged saddle, but is held where a learned potential's was.", "rev-vdW-DF2": [0.22, 0.25, 10.3, 10.8, 11.1], "r²SCAN+rVV10": [0.21, 0.21, 11.8, 12.0, 12.1], "optB88-vdW": [0.24, 0.24, 11.0, 11.3, 11.6], "RPBE": [0.15, 0.15, 12.4, 12.5, 12.5], "log10_prefactor": 13.0}, {"step": "TiCp2* → Ti(Cp)* + (Cp)*", "rev-vdW-DF2": [-0.44, 0.12, 11.2, 11.5, 11.6], "r²SCAN+rVV10": [-0.6, 0.03, 12.1, 12.2, 12.3], "optB88-vdW": [-0.47, 0.08, 11.6, 11.8, 11.9], "RPBE": [-0.77, 0.0, 12.6, 12.6, 12.6], "bonds_at_the_saddle": "Ti–C 3.64 Å", "log10_prefactor": 12.5}, {"step": "Ti(Cp)* → Ti(cyclo[CCHCHCHCH])* + H*", "rev-vdW-DF2": [0.64, 1.7, -4.1, -1.2, 0.8], "r²SCAN+rVV10": [0.74, 1.96, -6.8, -3.5, -1.1], "optB88-vdW": [0.63, 1.76, -4.7, -1.8, 0.3], "RPBE": [0.93, 1.9, -6.2, -3.0, -0.7], "bonds_at_the_saddle": "C–H 1.62 Å", "log10_prefactor": 13.7}, {"step": "Ti(cyclo[CCHCHCHCH])* → Ti* + cyclo[CCHCHCHCH]*", "rev-vdW-DF2": [1.87, 2.01, -7.8, -4.1, -1.4], "r²SCAN+rVV10": [1.96, 2.1, -8.7, -4.8, -2.1], "optB88-vdW": [1.81, 1.95, -7.1, -3.5, -0.9], "RPBE": [1.87, 1.95, -7.1, -3.5, -1.0], "bonds_at_the_saddle": "Ti–C 3.55 Å", "log10_prefactor": 13.6}, {"step": "cyclo[CCHCHCHCH]* + H* → (Cp)*", "rev-vdW-DF2": [-0.5, 0.51, 8.1, 9.0, 9.6], "r²SCAN+rVV10": [-0.49, 0.51, 8.1, 9.0, 9.6], "optB88-vdW": [-0.48, 0.63, 6.9, 8.0, 8.8], "RPBE": [-0.67, 0.54, 7.8, 8.7, 9.4], "bonds_at_the_saddle": "C–H 1.64 Å", "log10_prefactor": 13.5}, {"step": "Ti* → Ti(s)", "reaction_energy_eV": {"rev-vdW-DF2": -0.8, "r²SCAN+rVV10": -0.58, "optB88-vdW": -0.79, "RPBE": -0.67}}, {"step": "Al3Ti(s) → TiAl2(s) + Al*", "times": "6", "reaction_energy_eV": {"rev-vdW-DF2": 0.32, "r²SCAN+rVV10": 0.39, "optB88-vdW": 0.29, "RPBE": 0.32}}, {"step": "Al* + (Cp)* → Al(Cp)*", "times": "2", "rev-vdW-DF2": [-0.42, 0.37, 8.6, 9.3, 9.7], "r²SCAN+rVV10": [-0.59, 0.39, 8.4, 9.1, 9.6], "optB88-vdW": [-0.38, 0.39, 8.4, 9.1, 9.6], "RPBE": [-0.54, 0.38, 8.5, 9.2, 9.7], "bonds_at_the_saddle": "Al–C 2.56 Å", "log10_prefactor": 12.5}, {"step": "Al(Cp)* → AlCp(g)", "times": "2", "rev-vdW-DF2": [1.94, 1.94, -3.7, -0.3, 2.1], "r²SCAN+rVV10": [2.32, 2.32, -7.8, -3.7, -0.8], "optB88-vdW": [1.86, 1.86, -2.8, 0.4, 2.7], "RPBE": [1.3, 1.3, 3.1, 5.3, 6.8], "log10_prefactor": 16.7}, {"step": "1/2 Ti(s) + Al* → 1/2 TiAl2(s)", "times": "2", "reaction_energy_eV": {"rev-vdW-DF2": -0.69, "r²SCAN+rVV10": -0.79, "optB88-vdW": -0.66, "RPBE": -0.66}}, {"step": "Al* + Cl* → AlCl*", "times": "2", "rev-vdW-DF2": [-0.28, 0.4, 8.4, 9.2, 9.7], "r²SCAN+rVV10": [-0.35, 0.49, 7.5, 8.4, 9.0], "optB88-vdW": [-0.28, 0.39, 8.5, 9.2, 9.7], "RPBE": [-0.33, 0.39, 8.5, 9.2, 9.7], "bonds_at_the_saddle": "Al–Cl 2.77 Å", "log10_prefactor": 12.7}, {"step": "AlCl* + CH3* → Al(CH3)Cl*", "times": "2", "rev-vdW-DF2": [-0.51, 0.0, 12.3, 12.1, 12.0], "r²SCAN+rVV10": [-0.56, 0.0, 12.8, 12.6, 12.4], "optB88-vdW": [-0.49, 0.0, 12.0, 11.9, 11.9], "RPBE": [-0.41, 0.04, 11.1, 11.2, 11.2], "bonds_at_the_saddle": "Al–C 2.56 Å", "log10_prefactor": 12.1}, {"step": "Al(CH3)Cl* + Cl* → Al(CH3)Cl2*", "times": "2", "rev-vdW-DF2": [-0.22, 0.01, 12.3, 12.3, 12.3], "r²SCAN+rVV10": [-0.23, 0.03, 12.1, 12.1, 12.2], "optB88-vdW": [-0.23, 0.0, 12.4, 12.4, 12.4], "RPBE": [-0.14, 0.07, 11.6, 11.8, 11.9], "bonds_at_the_saddle": "Al–Cl 3.28 Å", "log10_prefactor": 12.4}, {"step": "Al(CH3)Cl2* → Al(CH3)Cl2(g)", "times": "2", "rev-vdW-DF2": [1.77, 1.77, -1.2, 1.9, 4.1], "r²SCAN+rVV10": [1.87, 1.87, -2.3, 1.0, 3.3], "optB88-vdW": [1.76, 1.76, -1.0, 2.0, 4.2], "RPBE": [0.94, 0.94, 7.7, 9.3, 10.3], "log10_prefactor": 17.5}]}, {"dose": "AlCl3", "sum": "7 TiAl2(s) + 7/2 [AlCl3]2(g) → 7 Al3Ti(s) + 21 Cl*", "steps": [{"step": "[AlCl3]2(g) → 2 AlCl3*", "times": "7/2", "rev-vdW-DF2": [-2.87, 0.0, 4.6, 3.9, 2.5], "r²SCAN+rVV10": [-2.85, 0.0, 4.7, 4.5, 3.7], "optB88-vdW": [-2.8, 0.0, 4.7, 4.1, 2.8], "RPBE": [-1.52, 0.0, 2.6, 1.1, 0.0]}, {"step": "AlCl3* → AlCl2* + Cl*", "times": "7", "rev-vdW-DF2": [0.2, 0.24, 10.2, 10.7, 11.0], "r²SCAN+rVV10": [0.23, 0.29, 9.7, 10.3, 10.6], "optB88-vdW": [0.22, 0.26, 10.1, 10.6, 10.9], "RPBE": [0.14, 0.25, 10.2, 10.6, 11.0], "bonds_at_the_saddle": "Al–Cl 3.10 Å", "log10_prefactor": 12.8}, {"step": "AlCl2* → AlCl* + Cl*", "times": "7", "rev-vdW-DF2": [0.34, 0.36, 8.8, 9.5, 10.0], "r²SCAN+rVV10": [0.35, 0.4, 8.5, 9.2, 9.7], "optB88-vdW": [0.34, 0.36, 8.9, 9.5, 10.0], "RPBE": [0.27, 0.33, 9.1, 9.8, 10.2], "bonds_at_the_saddle": "Al–Cl 3.19 Å", "log10_prefactor": 12.7}, {"step": "AlCl* → Al* + Cl*", "times": "7", "rev-vdW-DF2": [0.28, 0.68, 5.3, 6.5, 7.4], "r²SCAN+rVV10": [0.35, 0.83, 3.6, 5.2, 6.3], "optB88-vdW": [0.28, 0.67, 5.4, 6.6, 7.5], "RPBE": [0.33, 0.73, 4.8, 6.1, 7.1], "bonds_at_the_saddle": "Al–Cl 2.77 Å", "log10_prefactor": 12.5}, {"step": "TiAl2(s) + Al* → Al3Ti(s)", "times": "7", "reaction_energy_eV": {"rev-vdW-DF2": -0.32, "r²SCAN+rVV10": -0.39, "optB88-vdW": -0.29, "RPBE": -0.32}}]}, {"dose": "H2", "sum": "17/2 H2(g) + 17 Cl* → 17 HCl(g)", "steps": [{"step": "H2(g) → H2*", "times": "17/2", "rev-vdW-DF2": [-0.05, 0.0, 5.8, 5.7, 5.7], "r²SCAN+rVV10": [-0.05, 0.0, 5.8, 5.7, 5.7], "optB88-vdW": [-0.06, 0.0, 5.8, 5.7, 5.7], "RPBE": [0.01, 0.01, 5.8, 5.7, 5.7]}, {"step": "H2* → 2 H*", "times": "17/2", "note": "Its top is the highest of several saddles.", "rev-vdW-DF2": [-0.25, 0.45, 5.3, 6.2, 6.7], "r²SCAN+rVV10": [-0.32, 0.46, 5.3, 6.2, 6.7], "optB88-vdW": [-0.21, 0.47, 5.2, 6.0, 6.6], "RPBE": [0.02, 0.55, 4.3, 5.3, 6.0], "bonds_at_the_saddle": "H–H 0.78 Å", "log10_prefactor": 10.2}, {"step": "Cl* + H* → HCl*", "times": "17", "rev-vdW-DF2": [1.32, 1.48, -1.5, 1.1, 3.0], "r²SCAN+rVV10": [1.41, 1.61, -2.8, 0.0, 2.1], "optB88-vdW": [1.36, 1.55, -2.2, 0.6, 2.5], "RPBE": [1.08, 1.4, -0.7, 1.8, 3.6], "bonds_at_the_saddle": "Cl–H 1.51 Å", "log10_prefactor": 14.2}, {"step": "HCl* → HCl(g)", "times": "17", "rev-vdW-DF2": [0.25, 0.25, 11.3, 11.6, 11.8], "r²SCAN+rVV10": [0.24, 0.24, 11.4, 11.7, 11.9], "optB88-vdW": [0.27, 0.27, 11.1, 11.4, 11.7], "RPBE": [0.03, 0.03, 13.0, 13.1, 13.1], "log10_prefactor": 13.8}]}]}, "competing_reactions": {"fastest_steps_of_each_reactant_and_ligand": {"Ti(CH3)2Cp2*": [{"step": "Ti(CH3)2Cp2* → Ti(CH3)2Cp2(g)", "rev-vdW-DF2": [0.65, 0.65, 11.1, 12.1, 12.8], "r²SCAN+rVV10": [0.68, 0.68, 10.8, 11.8, 12.6], "optB88-vdW": [0.75, 0.75, 10.1, 11.3, 12.1], "RPBE": [-0.19, 0.0, 13.0, 13.1, 13.1], "log10_prefactor": 17.8}, {"step": "Ti(CH3)2Cp2* → Ti(CH3)Cp2* + CH3*", "values": "as above"}, {"step": "Ti(CH3)2Cp2* → Ti(CH2)(CH3)Cp2* + H*", "rev-vdW-DF2": [-0.22, 1.14, 1.9, 3.7, 5.1], "r²SCAN+rVV10": [-0.24, 1.18, 1.5, 3.4, 4.8], "optB88-vdW": [-0.18, 1.17, 1.6, 3.5, 4.9], "RPBE": [0.45, 1.49, -1.8, 0.7, 2.4], "bonds_at_the_saddle": "C–H 1.49 Å", "log10_prefactor": 13.8}], "AlCl3*": [{"step": "AlCl3* → AlCl2* + Cl*", "values": "as above"}, {"step": "AlCl3* → AlCl3(g)", "rev-vdW-DF2": [2.06, 2.06, -4.8, -1.2, 1.4], "r²SCAN+rVV10": [2.14, 2.14, -5.7, -1.9, 0.8], "optB88-vdW": [2.05, 2.05, -4.6, -1.0, 1.5], "RPBE": [1.22, 1.22, 4.2, 6.3, 7.7], "log10_prefactor": 17.0}], "H2*": [{"step": "H2* → H2(g)", "rev-vdW-DF2": [0.05, 0.05, 11.3, 11.2, 11.1], "r²SCAN+rVV10": [0.05, 0.05, 11.3, 11.2, 11.2], "optB88-vdW": [0.06, 0.06, 11.1, 11.1, 11.0], "RPBE": [-0.01, 0.0, 11.9, 11.8, 11.6], "log10_prefactor": 11.7}, {"step": "H2* → 2 H*", "values": "as above"}], "CH3*": [{"step": "CH3* → CH2* + H*", "rev-vdW-DF2": [0.15, 0.98, 3.3, 4.8, 5.8], "r²SCAN+rVV10": [0.12, 0.95, 3.6, 5.0, 6.0], "optB88-vdW": [0.17, 1.08, 2.2, 3.9, 5.1], "RPBE": [0.5, 1.29, 0.0, 2.0, 3.5], "bonds_at_the_saddle": "C–H 1.68 Å", "log10_prefactor": 13.3}, {"step": "CH3* → CH3(g)", "rev-vdW-DF2": [1.94, 1.94, -4.3, -0.9, 1.4], "r²SCAN+rVV10": [1.76, 1.76, -2.4, 0.7, 2.8], "optB88-vdW": [1.95, 1.95, -4.4, -1.0, 1.3], "RPBE": [1.61, 1.61, -0.8, 2.0, 3.9], "log10_prefactor": 16.1}], "(Cp)*": [{"step": "(Cp)* → cyclo[CCHCHCHCH]* + H*", "rev-vdW-DF2": [0.5, 1.02, 3.6, 5.2, 6.3], "r²SCAN+rVV10": [0.49, 1.0, 3.8, 5.3, 6.4], "optB88-vdW": [0.48, 1.1, 2.7, 4.4, 5.6], "RPBE": [0.67, 1.22, 1.5, 3.4, 4.8], "bonds_at_the_saddle": "C–H 1.64 Å", "log10_prefactor": 14.1}]}, "the_precursor_alone": {"about": "One dose and purge of the precursor on the clean face at 400 °C, in rev-vdW-DF2's simulation.", "gases_given_off_less_taken_up_per_nm2": {"H2(g)": 8.0, "Ti(CH3)2Cp2(g)": -1.3, "AlCp(g)": 0.081, "CpH(g)": 0.0079}, "left_on_each_nm2": {"CCC*": 3.2, "Ti(cyclo[CCHCHCHCH])*": 0.93, "C*": 0.21, "Al*": 0.2, "Ti(Cp)*": 0.14}, "one_of_its_routes": "Ti(CH3)2Cp2(g) → Ti(cyclo[CCHCHCHCH])* + 7/3 CCC* + 6 H2(g)", "steps": [{"step": "Ti(CH3)2Cp2(g) → Ti(CH3)2Cp2*", "values": "as above"}, {"step": "Ti(CH3)2Cp2* → Ti(CH3)Cp2* + CH3*", "values": "as above"}, {"step": "Ti(CH3)Cp2* → TiCp2* + CH3*", "values": "as above"}, {"step": "TiCp2* → Ti(Cp)* + (Cp)*", "values": "as above"}, {"step": "Ti(Cp)* → Ti(cyclo[CCHCHCHCH])* + H*", "values": "as above"}, {"step": "(Cp)* → cyclo[CCHCHCHCH]* + H*", "values": "as above"}, {"step": "cyclo[CCHCHCHCH]* → cyclo[CCCHCHCH]* + H*", "rev-vdW-DF2": [-0.14, 0.92, 4.7, 6.1, 7.1], "r²SCAN+rVV10": [-0.17, 1.07, 3.1, 4.8, 6.0], "optB88-vdW": [-0.07, 0.99, 3.9, 5.5, 6.6], "RPBE": [0.19, 1.23, 1.4, 3.4, 4.9], "bonds_at_the_saddle": "C–H 1.39 Å", "log10_prefactor": 14.2}, {"step": "cyclo[CCCHCHCH]* → CCHCHCHC*", "rev-vdW-DF2": [0.36, 0.56, 7.5, 8.5, 9.2], "r²SCAN+rVV10": [0.41, 0.64, 6.6, 7.8, 8.6], "optB88-vdW": [0.35, 0.49, 8.2, 9.1, 9.7], "RPBE": [0.61, 0.61, 6.8, 8.0, 8.9], "bonds_at_the_saddle": "C–C 2.10 Å", "log10_prefactor": 13.4}, {"step": "CCHCHCHC* → CHCHC* + CHC*", "rev-vdW-DF2": [0.39, 1.22, 0.8, 2.9, 4.4], "r²SCAN+rVV10": [0.36, 1.29, 0.0, 2.3, 3.9], "optB88-vdW": [0.29, 1.16, 1.4, 3.4, 4.9], "RPBE": [0.49, 1.27, 0.2, 2.5, 4.1], "bonds_at_the_saddle": "C–C 2.16 Å", "log10_prefactor": 13.6}, {"step": "CHCHC* → CCHC* + H*", "rev-vdW-DF2": [0.21, 1.04, 3.6, 5.3, 6.5], "r²SCAN+rVV10": [0.29, 1.17, 2.1, 4.1, 5.5], "optB88-vdW": [0.2, 1.07, 3.3, 5.0, 6.3], "RPBE": [0.38, 1.18, 2.0, 4.0, 5.4], "bonds_at_the_saddle": "C–H 1.58 Å", "log10_prefactor": 14.4}, {"step": "CCHC* → CCC* + H*", "rev-vdW-DF2": [-0.05, 1.43, -0.7, 1.8, 3.5], "r²SCAN+rVV10": [-0.15, 1.52, -1.5, 1.1, 2.9], "optB88-vdW": [-0.06, 1.46, -1.0, 1.5, 3.3], "RPBE": [0.0, 1.5, -1.4, 1.2, 3.0], "bonds_at_the_saddle": "C–H 1.32 Å", "log10_prefactor": 14.4}, {"step": "CH3* → CH2* + H*", "times": "2", "values": "as above"}, {"step": "CH2* → CH* + H*", "times": "2", "rev-vdW-DF2": [0.23, 0.62, 7.5, 8.5, 9.2], "r²SCAN+rVV10": [0.24, 0.68, 6.9, 7.9, 8.7], "optB88-vdW": [0.27, 0.65, 7.2, 8.2, 8.9], "RPBE": [0.42, 0.71, 6.6, 7.7, 8.5], "bonds_at_the_saddle": "C–H 1.67 Å", "log10_prefactor": 14.0}, {"step": "CH* → C* + H*", "times": "4/3", "rev-vdW-DF2": [0.78, 1.22, 1.5, 3.6, 5.0], "r²SCAN+rVV10": [0.83, 1.34, 0.3, 2.6, 4.2], "optB88-vdW": [0.74, 1.19, 1.8, 3.8, 5.3], "RPBE": [0.88, 1.3, 0.7, 2.9, 4.4], "bonds_at_the_saddle": "C–H 1.82 Å", "log10_prefactor": 14.3}, {"step": "2 CH* → C2H2*", "times": "1/3", "rev-vdW-DF2": [-0.17, 0.6, 6.7, 7.8, 8.6], "r²SCAN+rVV10": [-0.13, 0.7, 5.7, 7.0, 7.9], "optB88-vdW": [-0.13, 0.57, 7.0, 8.1, 8.9], "RPBE": [-0.27, 0.48, 8.0, 8.9, 9.5], "bonds_at_the_saddle": "C–C 2.08 Å", "log10_prefactor": 13.1}, {"step": "C2H2* → CHC* + H*", "times": "1/3", "rev-vdW-DF2": [0.56, 1.04, 4.1, 5.8, 7.0], "r²SCAN+rVV10": [0.61, 1.06, 3.9, 5.6, 6.8], "optB88-vdW": [0.54, 1.05, 4.0, 5.7, 6.9], "RPBE": [0.65, 0.96, 4.9, 6.4, 7.5], "bonds_at_the_saddle": "C–H 1.72 Å", "log10_prefactor": 14.9}, {"step": "CHC* → C2* + H*", "times": "4/3", "rev-vdW-DF2": [0.48, 1.13, 2.6, 4.5, 5.9], "r²SCAN+rVV10": [0.54, 1.21, 1.8, 3.8, 5.3], "optB88-vdW": [0.47, 1.1, 3.0, 4.9, 6.2], "RPBE": [0.53, 1.1, 3.0, 4.8, 6.1], "bonds_at_the_saddle": "C–H 1.83 Å", "log10_prefactor": 14.5}, {"step": "C2* + C* → CCC*", "times": "4/3", "rev-vdW-DF2": [-1.58, 0.79, 4.4, 5.9, 6.9], "r²SCAN+rVV10": [-1.74, 0.88, 3.5, 5.1, 6.3], "optB88-vdW": [-1.57, 0.78, 4.5, 6.0, 7.0], "RPBE": [-1.68, 0.93, 3.0, 4.7, 5.9], "bonds_at_the_saddle": "C–C 2.04 Å", "log10_prefactor": 12.9}, {"step": "2 H* → H2*", "times": "6", "note": "Its top is the highest of several saddles.", "rev-vdW-DF2": [0.25, 0.7, 6.2, 7.6, 8.6], "r²SCAN+rVV10": [0.32, 0.78, 5.4, 7.0, 8.1], "optB88-vdW": [0.21, 0.68, 6.4, 7.8, 8.8], "RPBE": [-0.02, 0.54, 7.9, 9.1, 9.9], "bonds_at_the_saddle": "H–H 0.78 Å", "log10_prefactor": 13.8}, {"step": "H2* → H2(g)", "times": "6", "values": "as above"}]}, "by_thermodynamics": {"about": "Each reactant's most favourable overall reaction by itself or with the film, whatever its rate, among the calculated solids and this network's gases, by rev-vdW-DF2's free energy at 300 °C.", "Ti(CH3)2Cp2": {"reaction": "11 Al3Ti(s) + Ti(CH3)2Cp2(g) → 12 TiC(s) + 33 Al(s) + 8 H2(g)", "electronic energy, and free energy at 200, 300 and 400 °C with each gas at 1 bar, in eV": {"rev-vdW-DF2": [-4.27, -10.56, -11.47, -12.38], "r²SCAN+rVV10": [-3.95, -10.24, -11.15, -12.06], "optB88-vdW": [-4.44, -10.72, -11.63, -12.54], "RPBE": [0.05, -6.24, -7.14, -8.06]}, "agreement": "The functionals agree on the sign at 300 °C, where they differ by up to 4.49 eV, or 43% of its mean size."}, "AlCl3": {"reaction": "AlCl3(g) → 1/2 [AlCl3]2(g)", "electronic energy, and free energy at 200, 300 and 400 °C with each gas at 1 bar, in eV": {"rev-vdW-DF2": [-0.63, -0.22, -0.14, -0.06], "r²SCAN+rVV10": [-0.72, -0.3, -0.23, -0.15], "optB88-vdW": [-0.65, -0.24, -0.16, -0.08], "RPBE": [-0.46, -0.05, 0.03, 0.11]}, "agreement": "The functionals disagree on the sign at 300 °C, where they differ by up to 0.26 eV, or 186% of its mean size."}, "H2": "none"}, "decomposition_in_the_gas": {"method": "Single points in Gaussian bases in our DFT code, on PBE0-D3(BJ) structures, for the single steps that a search with the learned potential OrbMol-v2 found likeliest. Saddles have transition-state theory's rates, and bonds that break without one a ceiling, from rejoining at every collision. The rates are for 10 Pa of the vapour in 100 Pa of N2, and are forward ones alone, so less is lost where the products rejoin. Surfaces, chains and routes of several steps aren't counted, and can be far faster. Against 5 measured rates of silanes' and aluminium alkyls' eliminations at high pressure, the rates were off by a mean factor of 18.1 in ωB97M-V, 19.8 in PBE0-D3(BJ) and 86.0 in r²SCAN-D4. As free-energy barriers, in ωB97M-V, 8 differences between them of over 0.2 eV (0.68 on average) were 29% off, and 100% had the right sign. So ωB97M-V missed our pass mark (tenfold, with differences under 50% off and 85% right in sign). No transition metal's rate was checked, nor the slowing at low pressure. These rates aren't in the simulation.", "Ti(CH3)2Cp2": {"fastest_at_400_°C": "Ti(CH3)2Cp2 → Ti(CH3)Cp2 + CH3", "log10 of a ceiling on the calculated channels' forward rate per second at 200, 300 and 400 °C": {"ωB97M-V": [1.0, 4.1, 6.0], "PBE0-D3(BJ)": [1.0, 4.1, 6.0], "r²SCAN-D4": [0.5, 3.6, 5.8], "ωB97M(2)": [-0.6, 2.1, 4.5], "CCSD(T)": [-0.4, 2.2, 4.4]}}, "AlCl3": {"fastest_at_400_°C": "AlCl3 → AlCl2 + Cl", "log10 of a ceiling on the calculated channels' forward rate per second at 200, 300 and 400 °C": {"ωB97M-V": [-40.4, -30.4, -24.0], "PBE0-D3(BJ)": [-38.6, -28.8, -22.6], "r²SCAN-D4": [-38.8, -29.1, -22.9], "ωB97M(2)": [-39.3, -29.6, -23.4], "CCSD(T)": [-39.3, -29.6, -23.4]}, "notes_on_the_results": {"doubts": ["The splitting of Al2Cl6 isn't counted as decomposition. In ωB97M-V, 0.134% of the formula units in 10 Pa are single AlCl3 at 100 °C, and 99.8% at 400 °C. The total lacks their reactions with each other, and the oligomers' own channels."]}}, "H2": {"fastest_at_400_°C": "H2 → 2 H", "log10 of a ceiling on the calculated channels' forward rate per second at 200, 300 and 400 °C": {"ωB97M-V": [-39.8, -31.6, -25.8], "PBE0-D3(BJ)": [-38.0, -30.1, -24.5], "r²SCAN-D4": [-39.4, -31.3, -25.6], "ωB97M(2)": [-39.8, -31.6, -25.8], "CCSD(T)": [-40.2, -31.9, -26.1]}}}}, "simulated_growth": {"about": "Simulated every 25 °C. Growth is the metal's atoms a nm² in the last cycle, and counts from 0.15. It's unlimited, as in chemical vapour deposition, if it's over 30 or if a dose of the precursor by itself still deposits over a quarter as much after 200 to 1,900 s of it, on the shared steps, which lack any traps or routes that this cycle's add. That deposit may then still be changing, by tenfold or more. What one reactant deposits otherwise is named at about that share, and etching is a net loss of the metal. Such rates assume an endless supply of gas. Self-limited growth needn't be saturated, since the cycle may clear the residues that stop a reactant by itself. A window is where growth is self-limited, the metal's share of the deposit is within 9 at.% of the film's, the precursor doesn't go on depositing with its residues, and no foreign solid is named. One is named only if it's favoured at the end of every dose (in unlimited growth, of the precursor's), among the elements and the incomplete set of compounds, nearly all binary, that were calculated. The face also has to hold over one atom a nm² of each of its foreign elements, even if only in whole ligands, so a solid may be favoured within a window too. Of several, the one that gains most for each of its atoms is named, though another may be more stable. All four functionals put every checked deposition from a halide, a carbonyl or RuO4 too far uphill, by about half of its enthalpy's mean size, so a lack of growth, or etching, may be false even where they agree.", "doubt": "The precursor's carbon has no sink in the model's main runs, so any that stays shuts the face, and limits the growth by assumption. A lack of deposition by the precursor alone, or a window's upper end, is therefore no sign that it's stable. In the other limit, if its carbon can also become graphite with no barrier, which may be too easy, the precursor alone first goes on depositing at 400 °C in rev-vdW-DF2. Only bare C atoms and chains become graphite, so any other fragments can jam the face, and delay that by over 100 K. In rev-vdW-DF2 at 325 to 400 °C a dose converts or removes nearly all of the main solid in the one layer within reach, so with a deeper reach it might go on. Near or below the simulated amounts of Cl*, DFT's layers rebuild the face or react, so their saturation is unsure, and a real face may go on reacting.", "rev-vdW-DF2": {"outcomes": {"50 to 250 °C": "no growth of Al3Ti, with solid TiC favoured", "275 to 300 °C": "etching, with solid TiC favoured", "325 °C": "etching, with solid TiC favoured; a dose converts or removes nearly all of the main solid within reach, so the amounts may depend on that assumed depth", "350 to 650 °C": "etching, with solid C favoured; a dose converts or removes nearly all of the main solid within reach, so the amounts may depend on that assumed depth"}, "°C": [100, 150, 200, 250, 300, 350, 400], "Ti in a cycle": [0, 0, 0, -0.061, -0.61, -3.8, -3.8], "Al in a cycle": [0, 0, -0.0063, -0.18, -1.8, -11, -11], "Ti from the precursor alone, with no sink for its carbon": [0, 0, 0, 0, 0, 0.015, 0], "Ti from the precursor alone, if its residues can form solids, and its carbon graphite, with no barrier": [0, 0, 0, 0, 0, 0.033, 0.52], "where_the_film_loses_almost_only_Al,_which_can't_last": "200 °C", "C left in broken ligands by its first dose": [2.8, 3.5, 5.0, 7.3, 9.5, 14, 15], "at_250_°C_where_the_cycles_give_no_growth": {"left_on_each_nm2": {"Ti(Cp)*": 2.1, "CCC*": 1.8, "AlCl2*": 1.6, "AlCl3*": 0.56}}}, "r²SCAN+rVV10": {"outcomes": {"50 to 375 °C": "no growth of Al3Ti, with solid TiC favoured", "400 to 450 °C": "etching, with solid TiC favoured", "475 to 650 °C": "etching, with solid C favoured; a dose converts or removes nearly all of the main solid within reach, so the amounts may depend on that assumed depth"}, "°C": [100, 150, 200, 250, 300, 350, 400], "Ti in a cycle": [0, 0, 0, 0, 0, -0.021, -0.23], "Al in a cycle": [0, 0, 0, 0, -0.0066, -0.063, -0.68], "Ti from the precursor alone, with no sink for its carbon": [0, 0, 0, 0, 0, 0, 0.021], "Ti from the precursor alone, if its residues can form solids, and its carbon graphite, with no barrier": [0, 0, 0, 0, 0, 0, 0.065], "C left in broken ligands by its first dose": [3.4, 3.5, 3.6, 4.0, 5.4, 8.3, 10], "at_375_°C_where_the_cycles_give_no_growth": {"left_on_each_nm2": {"CCC*": 4.1, "Ti(Cp)*": 0.76, "Al*": 0.44, "AlCl*": 0.35}}}, "optB88-vdW": {"outcomes": {"50 to 225 °C": "no growth of Al3Ti, with solid TiC favoured", "250 to 275 °C": "etching, with solid TiC favoured", "300 to 325 °C": "etching, with solid TiC favoured; a dose converts or removes nearly all of the main solid within reach, so the amounts may depend on that assumed depth", "350 to 650 °C": "etching, with solid C favoured; a dose converts or removes nearly all of the main solid within reach, so the amounts may depend on that assumed depth"}, "°C": [100, 150, 200, 250, 300, 350, 400], "Ti in a cycle": [0, 0, -0.01, -0.24, -2.7, -3.8, -3.8], "Al in a cycle": [0, -0.0073, -0.031, -0.71, -8.0, -11, -11], "Ti from the precursor alone, with no sink for its carbon": [0, 0, 0, 0, 0, 0.019, 0], "Ti from the precursor alone, if its residues can form solids, and its carbon graphite, with no barrier": [0, 0, 0, 0, 0.0052, 0.11, 1.4], "where_the_film_loses_almost_only_Al,_which_can't_last": "150 to 175 °C", "C left in broken ligands by its first dose": [4.1, 3.9, 5.0, 6.6, 8.7, 13, 15], "at_225_°C_where_the_cycles_give_no_growth": {"left_on_each_nm2": {"Ti(Cp)*": 2.5, "AlCl2*": 1.6, "AlCl3*": 1.1, "CCC*": 0.88}}}, "RPBE": {"outcomes": {"50 to 225 °C": "no growth of Al3Ti", "250 to 275 °C": "etching", "300 to 550 °C": "etching, with solid C favoured; a dose converts or removes nearly all of the main solid within reach, so the amounts may depend on that assumed depth", "575 to 650 °C": "etching; a dose converts or removes nearly all of the main solid within reach, so the amounts may depend on that assumed depth"}, "°C": [100, 150, 200, 250, 300, 350, 400], "Ti in a cycle": [0, 0, -0.021, -0.64, -3.8, -3.8, -3.8], "Al in a cycle": [0, 0, -0.064, -1.9, -11, -11, -11], "Ti from the precursor alone, with no sink for its carbon": [0, 0, 0, 0, 0, 0, 0.012], "Ti from the precursor alone, if its residues can form solids, and its carbon graphite, with no barrier": [0, 0, 0, 0, 0, 0, 0.025], "where_the_film_loses_almost_only_Al,_which_can't_last": "175 °C", "C left in broken ligands by its first dose": [0, 0, 0, 0, 0, 0.0074, 0.037], "at_225_°C_where_the_cycles_give_no_growth": {"left_on_each_nm2": {"Ti(Cp)*": 0.071}}}, "rev-vdW-DF2, if every adsorbate crowds every other": {"50 to 275 °C": "no growth of Al3Ti, with solid TiC favoured", "300 to 350 °C": "etching, with solid TiC favoured", "375 to 475 °C": "etching, with solid TiC favoured; a dose converts or removes nearly all of the main solid within reach, so the amounts may depend on that assumed depth", "500 to 650 °C": "etching, with solid C favoured; a dose converts or removes nearly all of the main solid within reach, so the amounts may depend on that assumed depth"}, "rev-vdW-DF2, if a metal atom can join or leave the film with one halogen, as at a kink": {"50 to 225 °C": "no growth of Al3Ti, with solid TiC favoured", "250 to 275 °C": "etching, with solid TiC favoured", "300 to 650 °C": "etching, with solid C favoured; a dose converts or removes nearly all of the main solid within reach, so the amounts may depend on that assumed depth"}}, "one_simulated_cycle": {"about": "Cycle 20 of rev-vdW-DF2's simulation at 400 °C, on each nm². Only the largest amounts are given.", "doses": [{"dose": "Ti(CH3)2Cp2", "gases_given_off_less_taken_up": {"AlCl(g)": 0.7, "AlCl3(g)": 0.14}, "left_after_its_purge": {"CCC*": 5.3, "Al*": 0.2}, "change_in_solids": {"Al3Ti(s)": -1.0, "TiAl2(s)": 1.0}}, {"dose": "AlCl3", "gases_given_off_less_taken_up": {"AlCl(g)": 27, "AlCl3(g)": -16, "TiCl4(g)": 3.8, "[AlCl3]2(g)": -0.18}, "left_after_its_purge": {"Cl*": 7.1, "CCC*": 5.3}, "change_in_solids": {"Al3Ti(s)": -2.7, "TiAl2(s)": -1.0}}, {"dose": "H2", "gases_given_off_less_taken_up": {"HCl(g)": 5.9, "H2(g)": -3.0}, "left_after_its_purge": {"CCC*": 5.3, "Cl*": 1.1}, "change_in_solids": {}}]}, "simulated_window_up_to_400_°C": {"rev-vdW-DF2": "none", "r²SCAN+rVV10": "none", "optB88-vdW": "none", "RPBE": "none", "agreement": "No functional has one.", "rev-vdW-DF2, if every adsorbate crowds every other": "none", "rev-vdW-DF2, if a metal atom can join or leave the film with one halogen, as at a kink": "none"}}